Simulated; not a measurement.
{"formula": "MoNi4Pd", "space_group": "F-43m", "property": "magnetocrystalline anisotropy and orbital moments", "method": {"name": "r²SCAN with spin–orbit coupling, by second variation with a local stand-in for r²SCAN's exchange–correlation kernel in the spins' response", "program": "dft", "known_error": "We haven't tested its orbital moments against measurements."}, "notes": ["Orbital moments are means over a site's atoms, within atomic spheres, in second variation, and positive where parallel to the atom's spin.", "The finest k-mesh has 512 points, with 52 empty bands and a smearing of 0.1 eV."], "caution": "The crystal's structure or ground state is in some doubt; see the notes after the results.", "structure": {"cell": {"a": 6.574}, "sites": [["Mo", "4a", 0, 0, 0], ["Ni", "16e", 0.625, 0.625, 0.625], ["Pd", "4c", 0.25, 0.25, 0.25]], "relaxed_in": "r²SCAN", "starting_structure": "a calculated one from the Alexandria database"}, "values": {"anisotropy_constant_MJ_per_m3": null, "spin_magnetisation_T": 0.19, "orbital_moments_μB": {"spins along a": {"Ni": 0.016, "Pd": 0.003}}}, "ground_state": {"method": "r²SCAN", "program": "dft", "energy_above_hull_meV_per_atom": 24, "magnetic_order": "ferromagnetic", "kind_of_order_is_decided_in_this_method": false}, "notes_on_the_results": {"notes": ["Spin–orbit coupling is added to the collinear state by second variation. In r²SCAN the spin moments within atomic spheres are Ni 0.33 μB.", "The crystal and its order are cubic, so to second order in the coupling no direction is favoured. The fourth-order constant that is left isn't calculated. In a metal it is usually some hundredths of a MJ/m³, but can be much more where an atom has a large orbital moment.", "The remaining notes are on the crystal's structure and ground state.", "The magnetic order is undecided, since the lowest states are too close to rank with confidence. DFT often gives a metal weak moments that the real one lacks, so this one's may not be real."]}, "run_times": {"this_property": ["r²SCAN single point with force-theorem magnetic anisotropy (6 atoms, 8×8×8 k-mesh, spin-polarised): 41 s on 4 vCPUs (AMD EPYC)."]}}